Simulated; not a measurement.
{"title": "A matched pair for the selective deposition of HfO₂: Hf(OiPr)₄, with no inhibitor, on Si₃N₄ and on SiO₂", "precursor": "Hf(OiPr)₄ [tetraisopropoxohafnium]", "series": ["Selective deposition: Hf(OiPr)₄ [tetraisopropoxohafnium], with no inhibitor, on two surfaces. The first is each member in turn, and the second is amorphous SiO₂ with 4.1 OH per nm²", "Selective deposition: each precursor, with no inhibitor, on two surfaces. The first is amorphous Si₃N₄ with 4.3 NH₂ and 4.3 NH per nm², and the second is amorphous SiO₂ with 4.1 OH per nm²"], "method": "Plane-wave PAW DFT, on periodic slabs. Learned potentials quenched any glass and proposed the poses and paths, and r²SCAN+rVV10 refined the lowest, so it gives the structures, bond lengths and charges. The other functionals' energies are single points on those structures, with hybrids only where the slab has a gap. A lower pose or path may exist, and only a few sorts of first reaction were searched.", "known_errors": "Such calculations failed our test of whether they predict a measured selectivity. A kinetic rule, which we fixed beforehand, turned their energies into a call of growth on one surface, on the other, or with no selectivity. It was right for 22 of 50 published cases (44%), where always saying “no selectivity” is right for 25. Of the 25 selective cases it got 6 and had 3 backwards, and it called 9 of the other 25 selective. Where all the functionals agreed it was right for 19 of 38. On 24 further cases it got 11, as does that same guess. This tests the slabs, the energies and that rule together, and says nothing of any one energy's accuracy. The simpler comparisons of rates that are given here weren't tested themselves, and neither they nor the methods' agreement should be read as a forecast of whether or where a film grows. Each surface is one small, ideal patch, which is taken to stay as it is. A rate is that of the most reactive site that was found, however scarce, so a face with few such sites can seem as reactive as one with many. Steps, grain boundaries, dirt, later reactions, the precursor's decomposition in the gas and the growth of nuclei are left out, so a ratio of first steps' rates isn't a film's selectivity. This method's transition states missed our check against measurements: r²SCAN+rVV10 put 18 of 19, mostly of small molecules on silicon and metals, lower against the gas than experiments do, and was off by 0.38 eV on average (76% of their mean size, or 3.7 decades in a rate at 250 °C), and rev-vdW-DF2 by 0.30 eV (59%). A second check judged r²SCAN+rVV10's mean errors by pass marks that we fixed beforehand. Its measurements are mostly of small molecules, and its desorptions mostly of weakly bound ones, near 200 K. The 55 free-energy barriers to desorption from metals were 22% off, mostly too high, which passes, but is no better than guessing one value for all (rev-vdW-DF2 was 30% off, mostly too low, and misses). Without Au and Ag r²SCAN+rVV10's error is 32%, which would miss. The 31 on bare oxides and graphite were 18% off, which passes (rev-vdW-DF2 was 29% off, and misses). The 20 prefactors of desorption were 1.5 decades off, mostly too high, which only just passes, but is no better than guessing one value for all. The 16 free-energy barriers to a first reaction on metals were 26% off, mostly too low, which misses (rev-vdW-DF2 was 26% off, mostly too low, and misses). The 14 free-energy barriers to a layer's decomposition on metals were 51% off, mostly too high, which misses, and is no better than guessing one value for all (rev-vdW-DF2 was 50% off, and misses). The worst was four times too high, in a perfect layer that left its fragments no free site, and 3 more layers gave no value. The 10 chances that a precursor reacts at a collision were 4.2 decades off, too high in 8, which misses, and is no better than guessing one value for all (rev-vdW-DF2 was 4.0 decades off, too high in 8, and misses). About half of those references are our estimates from the dose that saturates a face, whereas the calculation is for its best site. The 12 chances that H₂ or CH₄ reacts at a collision with a metal were 1.6 decades off, too high in 12, which passes (rev-vdW-DF2 was 1.0 decades off, too high in 10, and passes). The 43 full layers' densities were 27% off, which misses. On metals the outcome was right for 42 of 43 molecules that react on heating, and 18 of 27 that leave whole, which misses. Another 5 of its slowest cases hadn't ended. No rate was checked for a precursor of Mo, Ru or Hf, on a native oxide, or for any precursor on a layer. The Si₃N₄ slab isn't in its lowest form. The values here count from the slab as it was prepared, unless they say otherwise. The SiO₂ slab isn't in its lowest form. The values here count from the slab as it was prepared, unless they say otherwise.", "definitions": "Energies are electronic ones, in eV, with no zero-point term. A binding energy, a top and a reaction energy count from the surface and the molecule apart, and are negative where they lie lower. A reaction's top is its highest saddle, or what stands in for one, and its products may lie higher still. Its barrier is that top above the whole molecule's bound state, as it's given. No barrier was searched between that state and the gas or a path's start, so the desorption barrier is taken as the binding's size. A reaction's values are those of the site where its path was followed, and its product may lie lower at another. A table of the fastest reaction's rates takes each method's own fastest at each temperature. A star marks what is bound to the surface, and ·H a molecule or ligand that has taken up a hydrogen.", "rates": {"about": "Rates are by transition-state theory, from each named method's energies on r²SCAN+rVV10's structures, with a value for each temperature. The spread is the range of the methods' logarithms. rev-vdW-DF2 and optB88-vdW are close kin, so their agreement shows little. Gases are ideal, with their translation, rigid rotation, symmetry number and spin. Calculated vibrations are r²SCAN+rVV10's harmonic ones, of the whole molecule and of the surface's light atoms that it engages. A small imaginary one counts as real, and any under 50 cm⁻¹ is raised to that. Every site is taken to cover 0.2 nm², to match the calculated one, to ignore its neighbours and to trap each molecule that strikes it while it's empty. Desorption follows from that by detailed balance. “At once” marks a constant over kT/h, about 10¹³ s⁻¹, where this theory fails and no spread is given. A reaction's rate is how fast an unreacted site is converted for good, if that were its only reaction. A product can fall back until its by-product leaves, or until a further step uses it up, which is assumed to take a second. Only the time that a site spends unreacted is counted, so a rate can exceed that step's. The rate includes the wait for a molecule, so it can't exceed the collisions, and methods that all reach that limit may still differ on the barrier. Tunnelling, other conformers and a weakly bound molecule's free gliding are left out, so the spread isn't the whole error. These are single steps on an ideal face, and not rates of growth.", "celsius": [150, 250, 350], "pressures_Pa": {"precursor": 10}}, "surfaces": {"Si₃N₄": {"is": "amorphous Si₃N₄ with 4.3 NH₂ and 4.3 NH per nm²", "note": "This is one patch of 1.2 nm² of one glass, whose sites differ from each other and from other patches'. Its top has tetrahedra that share an edge, which may be unusually reactive.", "slab's_band_edges_from_the_vacuum_eV": {"r²SCAN+rVV10": {"highest_filled": -4.53, "lowest_empty": -0.76}, "HSE06-D3(BJ)": {"highest_filled": -5.15, "lowest_empty": -0.75}}}, "SiO₂": {"is": "amorphous SiO₂ with 4.1 OH per nm²", "note": "This is one patch of 1.5 nm² of one glass, whose sites differ from each other and from other patches'. It has strained small rings, and hollows about 5 Å deep.", "slab's_band_edges_from_the_vacuum_eV": {"r²SCAN+rVV10": {"highest_filled": -8.15, "lowest_empty": -1.93}, "HSE06-D3(BJ)": {"highest_filled": -9.09, "lowest_empty": -1.75}}}}, "precursor_on_the_clean_surfaces": {"Si₃N₄": {"cell": "2.33 nm², 210 atoms before the gas, 1×1 k-points and 540 eV", "whole_molecule": {"held_by": "1 bond between its O and the face's Si, 2 bonds between its Hf and the face's N and 1 hydrogen bond between its O and the face's H", "shortest_distances_Å": {"its O to the face's Si": 1.83, "its Hf to the face's N": 2.28, "its O to the face's H": 2.21}, "its_most_stretched_bond": "Hf–O, by 18%", "bader_charge_of_the_bound_molecule_e": -0.16, "binding_energy_eV": {"r²SCAN+rVV10": -2.09, "rev-vdW-DF2": -1.73, "optB88-vdW": -2.18, "HSE06-D3(BJ)": -2.15, "ωB97M-V": -2.31, "spread": "0.58 eV (28%)"}, "vibrations": "calculated", "desorption": {"log10_prefactor_per_second_at_250_C": 23.4, "log10_rate_constant_per_second": {"r²SCAN+rVV10": [-0.1, 4.4, 7.4], "rev-vdW-DF2": [4.2, 7.9, 10.4], "optB88-vdW": [-1.2, 3.6, 6.7], "HSE06-D3(BJ)": [-0.8, 3.9, 7.0], "ωB97M-V": [-2.8, 2.3, 5.7], "spread": [7.0, 5.6, 4.7]}}}, "fastest_reaction_by_r²SCAN+rVV10_at_250_C": {"equation": "N–H* + Hf(OiPr)₄ → N–Hf(OiPr)₃* + iPrOH", "sort": "exchange of its OiPr with the face's N–H", "lengths_at_its_top_Å": {"N–H, parting": 1.36, "H–O, forming": 1.16, "Hf–N, forming": 2.28}, "reaction_energy_with_the_by_product_in_the_gas_eV": {"r²SCAN+rVV10": -0.59, "rev-vdW-DF2": -0.42, "optB88-vdW": -0.68, "HSE06-D3(BJ)": -0.76, "ωB97M-V": -0.69, "spread": "0.34 eV (58%)"}, "desorption_barrier_of_the_by_product_eV": {"r²SCAN+rVV10": 0.69, "rev-vdW-DF2": 0.52, "optB88-vdW": 0.68, "HSE06-D3(BJ)": 0.57, "ωB97M-V": 0.71, "spread": "0.19 eV (28%)"}, "vibrations": "calculated", "log10_prefactor_per_second_at_250_C": 13.4}}, "SiO₂": {"cell": "1.45 nm², 101 atoms before the gas, 1×1 k-points and 540 eV", "whole_molecule": {"held_by": "1 bond between its Hf and the face's O and 2 hydrogen bonds between its O and the face's H", "shortest_distances_Å": {"its Hf to the face's O": 2.4, "its O to the face's H": 1.46}, "its_most_stretched_bond": "Hf–O, by 5%", "bader_charge_of_the_bound_molecule_e": 0.12, "binding_energy_eV": {"r²SCAN+rVV10": -1.68, "rev-vdW-DF2": -1.48, "optB88-vdW": -1.9, "HSE06-D3(BJ)": -1.7, "ωB97M-V": -1.64, "spread": "0.42 eV (25%)"}, "vibrations": "calculated", "desorption": {"log10_prefactor_per_second_at_250_C": 21.3, "log10_rate_constant_per_second": {"r²SCAN+rVV10": [1.7, 5.5, 8.0], "rev-vdW-DF2": [4.1, 7.4, 9.6], "optB88-vdW": [-0.9, 3.3, 6.2], "HSE06-D3(BJ)": [1.5, 5.3, 7.8], "ωB97M-V": [2.2, 5.8, 8.3], "spread": [5.0, 4.1, 3.4]}}}, "fastest_reaction_by_r²SCAN+rVV10_at_250_C": {"equation": "O–H* + Hf(OiPr)₄ → O–Hf(OiPr)₃* + iPrOH", "doubts": ["Some of these results are doubtful; see the notes after them."], "sort": "exchange of its OiPr with the face's O–H", "lengths_at_its_top_Å": {"O–H, parting": 1.12, "H–O, forming": 1.31, "Hf–O, forming": 2.34}, "reaction_energy_with_the_by_product_in_the_gas_eV": {"r²SCAN+rVV10": -1.2, "rev-vdW-DF2": -1.12, "optB88-vdW": -1.41, "HSE06-D3(BJ)": -1.34, "ωB97M-V": -1.22, "spread": "0.29 eV (24%)"}, "desorption_barrier_of_the_by_product_eV": {"r²SCAN+rVV10": 0.94, "rev-vdW-DF2": 0.81, "optB88-vdW": 1.0, "HSE06-D3(BJ)": 0.83, "ωB97M-V": 0.94, "spread": "0.19 eV (20%)"}, "vibrations": "calculated", "log10_prefactor_per_second_at_250_C": 12.2, "notes_on_the_results": {"doubts": ["Another proposed path, which might be lower, came to nothing in DFT."]}}}}, "comparison": {"about": "These are calculated steps on ideal slabs, and no forecast of whether or where a film grows, even where the methods agree. A rule that we built on such steps called 22 of 50 published cases of selective deposition rightly (44%), where always saying “no selectivity” gets 25. What follows comes from the same states as the rates above. The precursor's uptake is how often an empty site gains it for at least a second. Where the bound molecule stays that long, every collision is assumed to count, less any that a calculated saddle before that state turns back. Otherwise it's the collisions times the chance of its likeliest reaction that leaves its central atom there. It has a range where a product can fall back or carry that atom off, or where the whole molecule, if it ignored its neighbours, would fill most sites but leaves within a second, as the further step that uses that state up takes a second or no time. Where r²SCAN+rVV10 has a by-product leave within that second, its calculated exit is the further step, and gives no range.", "log10_of_the_precursor's_uptake_on_Si₃N₄_over_that_on_SiO₂": {"r²SCAN+rVV10": [0.0, 0.0, -0.5], "rev-vdW-DF2": [-0.1, -1.6, -2.8], "optB88-vdW": [0.0, 0.0, -0.2], "HSE06-D3(BJ)": [0.0, 0.0, -0.4], "ωB97M-V": [0.0, 0.0, -0.3], "spread": [0.1, 1.6, 2.6]}, "at_250_C": "By r²SCAN+rVV10, on Si₃N₄ the precursor is taken up by reacting (N–H* + Hf(OiPr)₄ → N–Hf(OiPr)₃* + iPrOH), at about 10^4 s⁻¹. On SiO₂ the precursor is taken up by reacting (O–H* + Hf(OiPr)₄ → O–Hf(OiPr)₃* + iPrOH), at about 10^4 s⁻¹. Its calculated uptake is within tenfold on the two by r²SCAN+rVV10, optB88-vdW, HSE06-D3(BJ) and ωB97M-V, but at least tenfold faster on SiO₂ by rev-vdW-DF2. It's over 1 s⁻¹ on both by all 5 methods."}, "run_times": {"about": "Measured hours of all the calculations that this pair draws on, most of which other records share. A card is a GPU.", "programs": ["dft", "dft", "PET-MAD-S 1.6.0", "dft-python", "simple-dftd3 1.7"], "r²SCAN+rVV10": {"core_hours": 469.22}, "rev-vdW-DF2": {"core_hours": 7.1}, "optB88-vdW": {"core_hours": 9.21}, "HSE06-D3(BJ)": {"core_hours": 19.53, "card_hours": 0.04}, "ωB97M-V": {"core_hours": 116.01, "card_hours": 0.09}, "searches, and other runs": {"core_hours": 142.73, "card_hours": 0.13}}}